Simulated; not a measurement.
{"formula": "CuSeO3", "space_group": "Pnma", "property": "electronic permittivity and Born charges", "method": {"name": "HSE06 perturbation theory, with the ions held, on the structure from r²SCAN, in its magnetic order", "program": "dft", "known_error": "In our tests of HSE06 on 15 magnetic insulators, beside four in which it gave no value or didn't finish, the electronic permittivity was typically 6% from the measured one, and no crystal's mean error was much over 10%, except in two compounds of Eu, whose values were 20 and 51% too high."}, "notes": ["The indices and the reflectance, at normal incidence, hold well below the gap and above the vibrations, and the polarisability is by Clausius and Mossotti's relation. A single permittivity is a mean over directions, and the single index and the reflectance follow from the mean electronic permittivity. The principal indices are listed lowest first, and the birefringence is their spread.", "Tensors have x along a and y in the plane of a and b, and a Born tensor is that of the atom at its site's listed position, with a row for each direction of the field. An element's sites are numbered in the structure's order.", "The structure's stability wasn't tested in HSE06.", "The remaining notes are on the crystal's structure and ground state.", "A real form can lie above another if it is made at high pressure or temperature. DFT can also misrank two forms, as r²SCAN puts rutile above anatase, and hcp Co above bcc.", "r²SCAN binds monovalent Cu in oxides too weakly against divalent Cu and the metal, by about 0.1 eV for each Cu atom in our test against measurement. So it makes Cu₂O unstable against CuO and Cu, though the real one is stable.", "r²SCAN can choose the wrong magnetic order, or give one to a crystal that really has none."], "caution": "Some of these results are doubtful; see the notes after them.", "structure": {"cell": {"a": 6.073, "b": 7.24, "c": 5.356}, "sites": [["Cu", "4a", 0, 0, 0], ["Se", "4c", 0.0453, 0.25, 0.4937], ["O", "4c", 0.068, 0.25, 0.1664], ["O", "8d", 0.2056, 0.0685, 0.5846]], "relaxed_in": "r²SCAN", "starting_structure": "a calculated one from the Materials Project"}, "values": {"electronic_permittivity": 4.26, "refractive_index": 2.06, "principal_refractive_indices": [1.997, 2.025, 2.165], "birefringence": 0.168, "reflectance_below_the_gap": 0.12, "electronic_polarisability_Å3_per_formula_unit": 7.32, "electronic_permittivity_tensor": [[4.1, 0, 0], [0, 4.69, 0], [0, 0, 3.99]], "born_charges_e": [{"site": "Cu", "mean": 2.26, "tensor": [[2.53, 0.07, 0.13], [-0.52, 2.3, 0.12], [-0.2, 0.69, 1.95]]}, {"site": "Se", "mean": 3.19, "tensor": [[2.34, 0, 0.81], [0, 3.96, 0], [0.43, 0, 3.27]]}, {"site": "O1", "mean": -1.81, "tensor": [[-0.95, 0, -0.46], [0, -1.73, 0], [0.19, 0, -2.74]]}, {"site": "O2", "mean": -1.82, "tensor": [[-1.96, 0.29, -0.04], [1.06, -2.26, 0.21], [-0.3, 0.42, -1.24]]}]}, "ground_state": {"method": "r²SCAN", "program": "dft", "energy_above_hull_meV_per_atom": 16, "magnetic_order": "ferromagnetic"}, "notes_on_the_results": {"notes": ["Where the gap without exact exchange is narrow or closed, as it is here, HSE06's electronic permittivity can be far off.", "The remaining notes are on the crystal's structure and ground state.", "The crystal lies 16 meV per atom above another structure of this formula, one from the Materials Project in space group Pbca.", "Without a U, the gap in r²SCAN of a compound with moments on an open d shell can be several times too narrow."]}, "run_times": {"this_property": ["HSE06 single point (20 atoms, 36 k-points, spin-polarised): 61 s on 16 vCPUs (AMD EPYC).", "HSE06 DFPT permittivity and Born charges with their ground state (20 atoms, 36 k-points, spin-polarised): 19 min on 32 vCPUs (AMD EPYC).", "Together these used 10 vCPU-hours."]}}